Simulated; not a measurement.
{"formula": "HgCd3Te4", "space_group": "I-42m", "property": "Raman spectrum", "method": {"name": "harmonic modes at Γ, from force constants by displacements in r²SCAN+rVV10, and Born charges and Raman tensors by perturbation theory in r²SCAN, with Placzek's formula for a powder's areas at 532 nm and 300 K, off resonance", "program": "The DFT code, with our own scripts for the modes, their symmetries and their areas", "known_error": "In our tests on 40 insulators, half of 110 measured Raman lines were met within 1.4%, and nine in ten within 7%; the line of largest area was the one that is measured strongest in 8 of 10 crystals (whose spectra we took from memory), and no efficiency was set against a measured one."}, "notes": ["Strongest means of largest area. Widths aren't calculated, and a narrow line may stand taller.", "Only a few kinds of bond are examined in naming a mode's motion, so it may also stretch others.", "The values leave out spin–orbit coupling.", "The remaining notes are on the crystal's structure and ground state.", "Without spin–orbit coupling, a narrow gap in r²SCAN+rVV10 of a compound of Sb, Te, Hg or Tl can be too wide as well as too narrow.", "With spin–orbit coupling a gap in r²SCAN+rVV10 is usually too narrow, so it needn't be nearer the real one than the gap without."], "caution": "Some of these results are doubtful; see the notes after them.", "values": {"lines_allowed_by_symmetry": 14, "strongest_line_cm-1": 122, "strongest_line_percent_of_area": 35, "strongest_line_efficiency_1e-9_per_cm_per_sr": 300, "total_efficiency_1e-9_per_cm_per_sr": 850, "lines": [{"frequency_cm-1": 25, "symmetry": "E", "area_percent_of_strongest": null, "kinetic_energy_and_motion": "Cd 35%, Hg 34%, Te 31%"}, {"frequency_cm-1": 30, "symmetry": "B2", "area_percent_of_strongest": null, "kinetic_energy_and_motion": "Hg 47%, Cd 29%, Te 25%"}, {"frequency_cm-1": 42, "symmetry": "B1", "area_percent_of_strongest": null, "kinetic_energy_and_motion": "Cd 66%, Te 34%"}, {"frequency_cm-1": 44, "symmetry": "E", "area_percent_of_strongest": null, "kinetic_energy_and_motion": "Cd 53%, Te 36%"}, {"frequency_cm-1": 106, "symmetry": "E", "area_percent_of_strongest": 36, "kinetic_energy_and_motion": "Cd 52%, Hg 30%, Te 18%; stretches Hg–Te"}, {"frequency_cm-1": 114, "symmetry": "B2", "area_percent_of_strongest": 6, "kinetic_energy_and_motion": "Cd 45%, Hg 31%, Te 24%; stretches Hg–Te"}, {"frequency_cm-1": 122, "symmetry": "A1", "area_percent_of_strongest": 100, "kinetic_energy_and_motion": "Te 100%"}, {"frequency_cm-1": 130, "symmetry": "A1", "area_percent_of_strongest": 31, "kinetic_energy_and_motion": "Te 100%"}, {"frequency_cm-1": 132, "symmetry": "E", "area_percent_of_strongest": 31, "kinetic_energy_and_motion": "Cd 49%, Te 46%; stretches Cd–Te"}, {"frequency_cm-1": 136, "symmetry": "B2", "area_percent_of_strongest": 17, "kinetic_energy_and_motion": "Cd 61%, Te 38%; stretches Cd–Te"}, {"frequency_cm-1": 147, "symmetry": "E", "area_percent_of_strongest": 37, "kinetic_energy_and_motion": "Te 59%, Cd 40%; stretches Cd–Te"}, {"frequency_cm-1": 150, "symmetry": "E", "area_percent_of_strongest": 3, "kinetic_energy_and_motion": "Te 61%, Cd 39%; stretches Cd–Te"}, {"frequency_cm-1": 152, "symmetry": "B2", "area_percent_of_strongest": 26, "kinetic_energy_and_motion": "Te 65%, Cd 33%; stretches Cd–Te"}, {"frequency_cm-1": 155, "symmetry": "B1", "area_percent_of_strongest": 2, "kinetic_energy_and_motion": "Te 66%, Cd 34%; stretches Cd–Te"}], "optical_modes_by_where_symmetry_allows_them": {"Raman": "2A1 + 2B1", "Raman and infrared": "4B2 + 6E", "neither Raman nor infrared": "A2"}, "mean_electronic_permittivity": 8.69}, "structure": {"cell": {"a": 6.518, "c": 13.042}, "sites": [["Hg", "2a", 0, 0, 0], ["Cd", "2b", 0, 0, 0.5], ["Cd", "4d", 0, 0.5, 0.25], ["Te", "8i", 0.2494, 0.2494, 0.3747]], "relaxed_in": "r²SCAN+rVV10", "starting_structure": "a calculated one from the Alexandria database"}, "ground_state": {"method": "r²SCAN+rVV10", "program": "dft", "energy_above_hull_meV_per_atom": 3, "magnetic_order": "none"}, "notes_on_the_results": {"notes": ["Its lines under 50 cm⁻¹ aren't counted among the strongest, in the shares or in the efficiencies. They lie close to the laser's own line, and their areas go nearly as the inverse square of an unsure frequency. As calculated, and in percent of the strongest line above 50 cm⁻¹, those areas are 722 at 25, 460 at 30, 2 at 42 and 66 at 44 cm⁻¹.", "In the vibration at 122 cm⁻¹, with the largest move of an atom taken as 0.1 Å, the first-order changes of length include 0.00 to +0.08 Å for Cd–Te (2.82 Å long) and −0.08 Å for Hg–Te (2.83 Å long).", "For the three strongest lines above 50 cm⁻¹, the sites with at least 15% of the kinetic energy are: Te (100%) in the A1 line at 122 cm⁻¹; Te (59%) and Cd2 (39%) in the E line at 147 cm⁻¹; Cd2 (40%), Hg (30%) and Te (18%) in the E line at 106 cm⁻¹. An element's sites are numbered in the structure's order.", "With a least direct gap of only 0.74 eV in r²SCAN+rVV10, the Raman strengths are rough, and in our test a gap of 1.2 eV gave ZnO the wrong strongest line. They grow fast as a gap narrows, so any error in the gap shows in them, and a laser of 2.33 eV that is near the real gap, or above it, gives other strengths, by resonance.", "Polar modes are given at their transverse frequencies, with only the Raman area that is scattered within about 15 cm⁻¹ of those. Their longitudinal and oblique waves scatter at other frequencies, up to 162 cm⁻¹, and are left out of the lines, the total and the shares.", "A separate calculation of its harmonic spectrum, by frozen waves, found no imaginary mode at its own wavevectors."]}, "run_times": {"this_property": ["r²SCAN+rVV10 finite-difference Γ-point phonons with their ground state (8 atoms, 147 k-points): 75 s on 16 vCPUs (Intel Xeon).", "r²SCAN DFPT permittivity and Born charges with their ground state (8 atoms, 147 k-points, further k-points of its own for the field's response): 2.8 min on 4 vCPUs (Intel Xeon 6975P-C).", "r²SCAN DFPT Raman tensors and χ⁽²⁾ with their ground state (8 atoms, 4×4×4 k-mesh, 7×7×7 k-mesh for the density and further k-points of its own for the field's response): 12 min on 16 vCPUs (AMD EPYC).", "Together these used 3.6 vCPU-hours."]}}